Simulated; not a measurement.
{"formula": "K5InMo4O16", "space_group": "C2/c", "property": "effective masses", "method": {"name": "r²SCAN without spin–orbit coupling or phonons, as the bare bands' conductivity masses, averaged over each edge's carriers at 300 K", "program": "The DFT code and BoltzTraP2 26.3.1"}, "notes": ["A carrier's mass is the harmonic mean over directions.", "The distance to the next band is the least at one k-point, among the states within 0.1 eV of the edge.", "A density-of-states mass gives the effective density of states at 300 K, and can lie under the conductivity mass where a band isn't parabolic.", "Values are capped at 50 mₑ. A heavier mass is only rough, and the interpolation's noise can make it far too light.", "Coordinates of k are in the reciprocal axes of the conventional cell.", "The remaining notes are on the crystal's structure and ground state.", "A measured crystal that otherwise matches it is reported with a distortion to a lower symmetry, which the calculated one lacks.", "In a wide-gap oxide of Ti, V, Nb, Ta, Mo or W, the gap in r²SCAN is typically 0 to 15% below the measured edge of absorption, by our tests."], "caution": "Some of these results are doubtful; see the notes after them.", "structure": {"cell": {"a": 14.614, "b": 12.091, "c": 10.491, "beta": 113.82}, "sites": [["K", "4e", 0, 0.1082, 0.25], ["K", "8f", 0.2067, 0.3706, 0.5704], ["K", "8f", 0.2191, 0.099, 0.0646], ["In", "4e", 0, 0.6143, 0.25], ["Mo", "8f", 0.088, 0.3666, 0.1342], ["Mo", "8f", 0.1034, 0.1344, 0.659], ["O", "8f", 0.0213, 0.0943, 0.9198], ["O", "8f", 0.0294, 0.3147, 0.4], ["O", "8f", 0.0948, 0.3997, 0.9703], ["O", "8f", 0.1062, 0.4919, 0.2347], ["O", "8f", 0.1074, 0.272, 0.7341], ["O", "8f", 0.1548, 0.1327, 0.534], ["O", "8f", 0.1701, 0.0345, 0.7856], ["O", "8f", 0.1747, 0.2633, 0.2196]], "relaxed_in": "r²SCAN", "starting_structure": "a measured one from the Crystallography Open Database"}, "values": {"electron_mass_mₑ": 6.2, "electron_masses_by_direction_mₑ": {"at 3° from c": 2.6, "along b": 19, "at 3° from the normal to the bc plane": 22}, "electron_density_of_states_mass_mₑ": 5.3, "effective_density_of_conduction_states_at_300_K_per_cm3": 3.1e+20, "conduction_bottom_at": "zone-boundary point k = (1, 0, 0)", "distance_to_the_next_conduction_band_eV": 0.14, "hole_mass_mₑ": 48, "hole_masses_by_direction_mₑ": {"at 8° from c": 24, "at 8° from the normal to the bc plane": "over 50", "along b": "over 50"}, "hole_density_of_states_mass_mₑ": 20, "effective_density_of_valence_states_at_300_K_per_cm3": 2.2e+21, "valence_top_at": "zone-boundary point k = (1, 0, 0)", "distance_to_the_next_valence_band_eV": 0.0}, "ground_state": {"method": "r²SCAN", "program": "dft", "energy_above_hull_meV_per_atom": 0, "magnetic_order": "none"}, "notes_on_the_results": {"notes": ["Holes, whose edge lies at the zone-boundary point k = (1, 0, 0): 24.2 mₑ at 8° from c, 78 at 8° from the normal to the bc plane and 120 along b, with a harmonic mean of 47.8. Their density-of-states mass, with all bands and valleys, is 20.0 mₑ. At the edge's own wavevector, the next band lies 0.04 eV lower. Among the states within 0.1 eV of the edge, that vertical distance falls to zero.", "A check of the slopes at some points suggests that the interpolation makes the holes about 9% too heavy.", "The remaining notes are on the crystal's structure and ground state.", "The crystal's relaxation began in space group Cc with 52 atoms in the primitive cell, and ended within 0.03 Å of the higher symmetry of space group C2/c."], "on_the_method": {"known_error": "We have no test on bands as narrow as its electrons' and holes', whose masses depend strongly on the functional, and whose real carriers often hop as small polarons."}}, "run_times": {"this_property": ["r²SCAN single point with band energies, 6 runs (52 atoms, 12 k-points): from 46 s (bands at 21 k-points) to 5.3 min (bands at 320 k-points) on 16 vCPUs, summing to 16 min.", "BoltzTraP2, band interpolation and Boltzmann transport (52 atoms, 18 bands, 364 irreducible k-points): 11 s on 4 vCPUs (AMD EPYC).", "Together these used 4.3 vCPU-hours."]}}